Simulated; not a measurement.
{"formula": "CaYPt10", "space_group": "Pmmm", "property": "electric field gradients and quadrupole couplings", "method": {"name": "r²SCAN", "program": "dft", "known_error": "These runs use's own PAW data, which differ from the ground state's."}, "notes": ["The gradients are for atoms at rest. Vzz is the tensor's principal value of largest size. A coupling is the size of eQVzz/h, for the isotope's tabulated quadrupole moment Q (Stone, IAEA, INDC(NDS)-0833, 2021). A site's number counts its element's sites in the structure's order.", "Spin–orbit coupling is left out, which can move the gradients at and beside Pt. In our tests it moved some heavy elements' by next to nothing, and Bi's in Bi₂Se₃ by over half."], "caution": "Some of these results are doubtful; see the notes after them.", "values": {"sites": {"Ca": {"Vzz_1e21_V_per_m2": 3.33, "asymmetry": 0.02, "isotope": "43Ca", "quadrupole_coupling_size_MHz": 3.29, "highest_NQR_line_MHz": 0.705}, "Y": {"Vzz_1e21_V_per_m2": 10.2, "asymmetry": 0.05}, "Pt1": {"Vzz_1e21_V_per_m2": -14.2, "asymmetry": 0.94, "Vzz_axis": "along c"}, "Pt2": {"Vzz_1e21_V_per_m2": -14.0, "asymmetry": 0.91, "Vzz_axis": "along c"}, "Pt3": {"Vzz_1e21_V_per_m2": -10.4, "asymmetry": 0.12, "Vzz_axis": "along a"}, "Pt4": {"Vzz_1e21_V_per_m2": -11.0, "asymmetry": 0.18, "Vzz_axis": "along a"}, "Pt5": {"Vzz_1e21_V_per_m2": -14.1, "asymmetry": 0.95, "Vzz_axis": "at 30° to its shortest bond (to Pt)"}}}, "structure": {"cell": {"a": 4.415, "b": 5.328, "c": 9.227}, "sites": [["Ca", "1a", 0, 0, 0], ["Y", "1g", 0, 0.5, 0.5], ["Pt", "1d", 0.5, 0, 0.5], ["Pt", "1f", 0.5, 0.5, 0], ["Pt", "2q", 0, 0, 0.3349], ["Pt", "2r", 0, 0.5, 0.1688], ["Pt", "4v", 0.5, 0.2515, 0.2522]], "relaxed_in": "r²SCAN", "starting_structure": "a calculated one from the Alexandria database"}, "ground_state": {"method": "r²SCAN", "program": "dft", "energy_above_hull_meV_per_atom": 0, "magnetic_order": "none"}, "notes_on_the_results": {"notes": ["At Pt5, a coarser mesh of k-points changes the gradient by 6%.", "By Löwdin's projections in the DFT code, Pt1's d orbitals hold 8.93 electrons, and dxy + dx²−y² − (dxz + dyz)/2 − dz² is +0.19, with z along the axis of Vzz; Pt2's d orbitals hold 8.95 electrons, and dxy + dx²−y² − (dxz + dyz)/2 − dz² is +0.20, with z along the axis of Vzz; Pt5's d orbitals hold 8.94 electrons, and dxy + dx²−y² − (dxz + dyz)/2 − dz² is +0.19, with z along the axis of Vzz. These counts move charge from anions to cations, so they compare only between sites with like neighbours, and to about 0.03 electron. A positive imbalance makes Vzz more positive, but uneven p orbitals, which aren't counted, often outweigh it.", "The gradient at Pt1, Pt2, Pt3, Pt4 and Pt5 is what is left of large parts that cancel.", "At Ca and Y, a coarser mesh of k-points may change the gradient by up to a quarter, or by 0.04 × 10²¹ V/m² where it is small.", "We haven't compared a gradient at Pt1, Pt2, Pt3, Pt4 and Pt5 with measurement, so the known error doesn't cover it.", "Where the asymmetry is near 1, Vzz's sign and axis say little."]}, "run_times": {"this_property": ["r²SCAN single point with electric field gradients (12 atoms, 880 k-points): 2.2 min on 4 vCPUs (Intel Xeon).", "r²SCAN single point with electric field gradients on a coarser k-mesh as a check (12 atoms, 392 k-points): 85 s on 4 vCPUs (Intel Xeon).", "r²SCAN single point (12 atoms, 392 k-points): 41 s on 4 vCPUs (AMD EPYC).", "Together these used 17 vCPU-minutes."]}}